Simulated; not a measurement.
{"material": "amorphous Ca₂Y₂O₅ on 4H-SiC", "family": "amorphous insulators on GaN and silicon carbide", "design": {"channel": "4H-SiC", "host": "Y", "guest": "Ca", "share": 0.5, "nitrogen": 0}, "what": "one cell of amorphous Ca₂Y₂O₅", "formula": "Ca24Y24O60", "method": "Quenched from the melt with the learned potential PET-MAD, which also gave the vibrations, and relaxed with its cell in r²SCAN (our DFT code). The gap with vibrations is from one snapshot, so its difference from the gap at rest is noisy. A gap is at Γ. It passes over one filled level for every 20 anions, and up to as many empty ones that are spread over fewer than ten atoms. The optical permittivity is from r²SCAN in VASP.", "check_against_measurements": {"summary": "Barriers for holes were compared with 18 photoemission values from three groups, mostly of simple oxides on GaN. A change of insulator within one group's values was 0.63 eV off, against 1.03 eV for predicting no change, but among the metal oxides alone it was hardly better than predicting no change. Barriers for electrons failed the same check (1.6 eV off, no better than no change), and oxynitrides, the interface's own dipole and the other properties are unchecked.", "properties": {"barrier for holes": {"bar": "missed, with an error in a change of 0.63 eV, where 0.5 was allowed and predicting no change gives 1.03", "least_change_taken_as_resolved": "0.65 eV"}}, "failed": {"barrier for electrons": "an error in a change of 1.63 eV, against a bar of 0.50 and 1.60 for predicting no change"}}, "known_limit": "Against 12 measured cases on GaN and SiC, ten of this method's conduction edges were within about 0.8 eV, as often high as low. MgO's was about 3 eV too low, and that of an oxide of Al and Ti 1.5 eV too high. So a change in the barrier for electrons between insulators was no better than predicting none.", "caveats": ["By our own rule, a cell is partly crystallised if its cations' strongest Bragg peak is over half a perfect crystal's. Glassy ones have 0.15 to 0.4 of it, and some lie between.", "The hybrid's gaps of these glasses can miss those of real films by about 2 eV either way. Silica's is 9.9 eV against a measured 8.9 (Afanas'ev and Stesmans, 2000), and MgO's barriers on GaN are 2.3 eV for holes and 0.1 for electrons, against a measured 1.2 and 2.8 (Supardan and colleagues, 2019)."], "quench_ps": 14.1, "partly_crystallised": false, "density_g_cm3": 4.086, "optical_permittivity_zz": 3.596, "gap_ev": {"r2scan": 3.478, "hse06": 4.445, "dielectric_dependent_pbe0": 5.42, "dielectric_dependent_pbe0_with_vibrations": 5.11}, "cations": {"Ca": {"anions_around": 5.458, "median_bond_angstrom": 2.351}, "Y": {"anions_around": 6.0, "median_bond_angstrom": 2.292}}, "largest_force_left_ev_angstrom": 0.055, "structure_from_learned_potential": {"lattice_angstrom": [[11.857, 0.0, 0.0], [0.0, 11.857, 0.0], [0.0, 0.0, 11.857]], "sites_fractional": [["O", 0.5092, 0.4259, 0.6858], ["Ca", 0.6419, 0.4823, 0.3273], ["O", 0.0705, 0.7872, 0.5834], ["O", 0.8655, 0.6449, 0.1503], ["Ca", 0.1666, 0.6334, 0.6635], ["Ca", 0.9896, 0.5186, 0.898], ["O", 0.6172, 0.4463, 0.1453], ["Y", 0.9015, 0.5105, 0.5007], ["Ca", 0.9904, 0.7528, 0.0369], ["O", 0.4947, 0.1561, 0.5834], ["O", 0.0914, 0.5965, 0.0684], ["Y", 0.7479, 0.5413, 0.0386], ["Ca", 0.1149, 0.0022, 0.0583], ["Y", 0.8974, 0.7012, 0.7172], ["O", 0.2589, 0.8116, 0.7861], ["O", 0.8265, 0.6874, 0.5412], ["Ca", 0.8853, 0.0064, 0.2353], ["Ca", 0.9521, 0.2585, 0.0476], ["O", 0.7663, 0.4161, 0.6406], ["O", 0.8957, 0.4338, 0.0587], ["O", 0.2981, 0.0841, 0.8829], ["O", 0.8948, 0.8989, 0.725], ["O", 0.9881, 0.1934, 0.6803], ["O", 0.2737, 0.0704, 0.1509], ["O", 0.491, 0.1271, 0.2975], ["Ca", 0.2073, 0.4354, 0.038], ["Y", 0.6546, 0.5186, 0.7647], ["Y", 0.0985, 0.8945, 0.74], ["O", 0.7478, 0.1529, 0.2593], ["O", 0.7131, 0.9432, 0.5342], ["O", 0.137, 0.4076, 0.2184], ["O", 0.7006, 0.1611, 0.7223], ["O", 0.0139, 0.3475, 0.4838], ["Ca", 0.3423, 0.1069, 0.7041], ["Y", 0.1142, 0.1851, 0.8328], ["Y", 0.2196, 0.6672, 0.9096], ["Y", 0.3271, 0.4221, 0.7662], ["O", 0.5271, 0.3664, 0.4352], ["O", 0.6222, 0.6681, 0.3577], ["O", 0.0391, 0.578, 0.3793], ["Y", 0.4011, 0.2143, 0.4304], ["O", 0.2845, 0.063, 0.4324], ["Ca", 0.5988, 0.9136, 0.0919], ["Y", 0.8399, 0.2928, 0.782], ["O", 0.7348, 0.1868, 0.4838], ["O", 0.6979, 0.3688, 0.8803], ["O", 0.9892, 0.5483, 0.6661], ["O", 0.4466, 0.939, 0.6936], ["Y", 0.599, 0.0202, 0.6541], ["Ca", 0.6044, 0.2502, 0.2008], ["O", 0.4817, 0.7981, 0.9255], ["Y", 0.3397, 0.1868, 0.0178], ["Ca", 0.8973, 0.8712, 0.5107], ["Ca", 0.8498, 0.0906, 0.6047], ["O", 0.828, 0.4315, 0.3419], ["O", 0.7034, 0.9235, 0.2457], ["Ca", 0.2411, 0.6975, 0.1798], ["Y", 0.3582, 0.9753, 0.2839], ["O", 0.5849, 0.5706, 0.9305], ["Ca", 0.1599, 0.2199, 0.2321], ["O", 0.261, 0.8218, 0.3484], ["O", 0.2328, 0.2769, 0.4059], ["Y", 0.6254, 0.2993, 0.584], ["Y", 0.8735, 0.9874, 0.8994], ["O", 0.1485, 0.2291, 0.0228], ["O", 0.983, 0.1761, 0.2222], ["O", 0.6282, 0.7044, 0.7164], ["Y", 0.8765, 0.2437, 0.3667], ["Ca", 0.0853, 0.7604, 0.3965], ["O", 0.9645, 0.0765, 0.4552], ["O", 0.4368, 0.7168, 0.5485], ["Ca", 0.3195, 0.9053, 0.5358], ["O", 0.1845, 0.0237, 0.6411], ["O", 0.2301, 0.2628, 0.7051], ["O", 0.0593, 0.0154, 0.8774], ["Ca", 0.6729, 0.7679, 0.89], ["Ca", 0.33, 0.9076, 0.9364], ["Y", 0.6423, 0.0379, 0.3749], ["Ca", 0.4188, 0.5213, 0.5295], ["Ca", 0.0795, 0.3813, 0.6656], ["Ca", 0.6435, 0.7546, 0.5333], ["O", 0.5268, 0.2001, 0.038], ["O", 0.6859, 0.9618, 0.9209], ["O", 0.1705, 0.4986, 0.8448], ["Y", 0.1182, 0.153, 0.5234], ["Ca", 0.6592, 0.1559, 0.9138], ["O", 0.6678, 0.7335, 0.0863], ["O", 0.2405, 0.4783, 0.5826], ["Y", 0.4909, 0.6699, 0.0561], ["O", 0.8131, 0.6198, 0.8668], ["O", 0.4345, 0.8119, 0.1781], ["O", 0.3273, 0.5946, 0.0484], ["O", 0.1874, 0.8225, 0.0385], ["Ca", 0.5325, 0.3922, 0.9808], ["Y", 0.4425, 0.7517, 0.7365], ["O", 0.0426, 0.7208, 0.8408], ["O", 0.9339, 0.9328, 0.0644], ["O", 0.3456, 0.6054, 0.7688], ["Y", 0.4391, 0.7321, 0.3592], ["O", 0.9204, 0.8335, 0.3288], ["O", 0.9991, 0.3368, 0.8539], ["Y", 0.9791, 0.51, 0.2057], ["Y", 0.1843, 0.4549, 0.3973], ["Y", 0.7639, 0.7518, 0.2571], ["O", 0.8462, 0.1628, 0.9225], ["O", 0.3552, 0.3528, 0.9369], ["O", 0.3325, 0.5753, 0.354], ["O", 0.4904, 0.9121, 0.4112]]}, "structure_after_r2scan": {"lattice_angstrom": [[11.813, -0.021, 0.036], [-0.021, 11.899, 0.07], [0.036, 0.07, 11.726]], "sites_fractional": [["O", 0.5103, 0.4283, 0.6839], ["Ca", 0.6438, 0.4836, 0.329], ["O", 0.0676, 0.7857, 0.5876], ["O", 0.864, 0.644, 0.1503], ["Ca", 0.1684, 0.6307, 0.6619], ["Ca", 0.9897, 0.5184, 0.8946], ["O", 0.6145, 0.4525, 0.1465], ["Y", 0.9007, 0.5101, 0.4998], ["Ca", 0.988, 0.7513, 0.034], ["O", 0.5035, 0.1496, 0.5884], ["O", 0.0903, 0.5928, 0.0645], ["Y", 0.7485, 0.5415, 0.0373], ["Ca", 0.105, 1.0, 0.0659], ["Y", 0.9007, 0.702, 0.7117], ["O", 0.2614, 0.8135, 0.7951], ["O", 0.8259, 0.6892, 0.5365], ["Ca", 0.8771, 0.0074, 0.2326], ["Ca", 0.9559, 0.2603, 0.0454], ["O", 0.7684, 0.4194, 0.6388], ["O", 0.8943, 0.433, 0.0568], ["O", 0.3079, 0.0789, 0.8837], ["O", 0.8953, 0.8984, 0.7263], ["O", 0.9898, 0.1947, 0.6813], ["O", 0.2724, 0.0639, 0.1472], ["O", 0.4885, 0.1279, 0.3018], ["Ca", 0.2057, 0.4313, 0.0342], ["Y", 0.6559, 0.5215, 0.7615], ["Y", 0.0995, 0.8917, 0.7458], ["O", 0.7462, 0.153, 0.2598], ["O", 0.7126, 0.9486, 0.544], ["O", 0.1326, 0.4025, 0.2159], ["O", 0.7068, 0.1704, 0.7225], ["O", 0.0165, 0.3516, 0.4817], ["Ca", 0.3474, 0.0994, 0.7028], ["Y", 0.1179, 0.1816, 0.83], ["Y", 0.2191, 0.6643, 0.911], ["Y", 0.3285, 0.4214, 0.763], ["O", 0.5272, 0.3636, 0.4337], ["O", 0.6199, 0.6682, 0.3555], ["O", 0.0424, 0.5799, 0.3748], ["Y", 0.4023, 0.213, 0.4378], ["O", 0.2854, 0.0616, 0.4376], ["Ca", 0.5962, 0.9139, 0.0939], ["Y", 0.8429, 0.298, 0.7817], ["O", 0.7408, 0.1948, 0.4822], ["O", 0.6971, 0.3724, 0.8811], ["O", 0.9899, 0.5463, 0.6651], ["O", 0.4503, 0.9334, 0.6865], ["Y", 0.6118, 0.0093, 0.6878], ["Ca", 0.6023, 0.2535, 0.208], ["O", 0.4829, 0.7975, 0.9272], ["Y", 0.3419, 0.1843, 0.0173], ["Ca", 0.8969, 0.8779, 0.511], ["Ca", 0.8503, 0.0971, 0.6035], ["O", 0.8304, 0.4318, 0.3385], ["O", 0.6971, 0.9241, 0.2514], ["Ca", 0.2346, 0.6873, 0.1832], ["Y", 0.3571, 0.9753, 0.2854], ["O", 0.5854, 0.5747, 0.9292], ["Ca", 0.1611, 0.2164, 0.2305], ["O", 0.2606, 0.8214, 0.3505], ["O", 0.2341, 0.2746, 0.4039], ["Y", 0.6268, 0.2958, 0.587], ["Y", 0.8698, 0.9919, 0.8948], ["O", 0.1528, 0.2271, 0.0211], ["O", 0.9853, 0.167, 0.2161], ["O", 0.6275, 0.7077, 0.7146], ["Y", 0.8788, 0.2434, 0.3635], ["Ca", 0.0831, 0.7615, 0.3979], ["O", 0.9661, 0.0792, 0.4549], ["O", 0.434, 0.7142, 0.5472], ["Ca", 0.3233, 0.9016, 0.5365], ["O", 0.1828, 0.024, 0.6481], ["O", 0.2349, 0.2594, 0.7], ["O", 0.0568, 0.015, 0.8815], ["Ca", 0.6739, 0.7683, 0.8871], ["Ca", 0.3289, 0.9045, 0.9545], ["Y", 0.6373, 0.0386, 0.3845], ["Ca", 0.42, 0.521, 0.5245], ["Ca", 0.0827, 0.3809, 0.6645], ["Ca", 0.6399, 0.7609, 0.5309], ["O", 0.5276, 0.2053, 0.0425], ["O", 0.6749, 0.9711, 0.883], ["O", 0.1706, 0.4962, 0.8419], ["Y", 0.1219, 0.1518, 0.5252], ["Ca", 0.6593, 0.1702, 0.9147], ["O", 0.6697, 0.7405, 0.0845], ["O", 0.2418, 0.477, 0.58], ["Y", 0.4928, 0.6695, 0.0602], ["O", 0.8134, 0.6196, 0.8637], ["O", 0.4341, 0.8181, 0.1732], ["O", 0.3286, 0.5935, 0.0499], ["O", 0.1777, 0.8201, 0.046], ["Ca", 0.5297, 0.3981, 0.983], ["Y", 0.4411, 0.7516, 0.7395], ["O", 0.0442, 0.7176, 0.8395], ["O", 0.9173, 0.9275, 0.0601], ["O", 0.3429, 0.6048, 0.7667], ["Y", 0.4367, 0.7329, 0.3571], ["O", 0.9203, 0.8377, 0.3276], ["O", 0.0038, 0.3345, 0.8556], ["Y", 0.9768, 0.5084, 0.205], ["Y", 0.1825, 0.4514, 0.3951], ["Y", 0.7644, 0.7539, 0.2568], ["O", 0.8447, 0.1655, 0.9267], ["O", 0.3556, 0.3515, 0.9352], ["O", 0.3302, 0.5756, 0.3476], ["O", 0.4902, 0.9083, 0.4084]]}, "run_times": ["r²SCAN and HSE06 on the channel's crystal in our DFT code (8 atoms): 8 s on 16 vCPUs (Intel Xeon).", "melt, quench and vibrations of the glass with PET-MAD, 6 runs (108 atoms): 1,524 to 2,472 s each on 4 vCPUs (AMD EPYC).", "r²SCAN relaxation of the glass in our DFT code, 6 runs (108 atoms): 68 to 1,044 s each on 16 vCPUs (AMD EPYC, Intel Xeon).", "levels of the glass in our DFT code, once with HSE06 and twice with dielectric-dependent PBE0, 6 runs (108 atoms): 237 to 652 s each on 16 vCPUs (AMD EPYC, Intel Xeon).", "melt and quench of the insulator on the channel with PET-MAD, 10 runs (279 atoms): 643 to 1,444 s each on 16 vCPUs (AMD EPYC, Intel Xeon).", "r²SCAN relaxation of the stack in our DFT code, 10 runs (375 atoms): 232 to 498 s each on 16 vCPUs (AMD EPYC, Intel Xeon)."]}